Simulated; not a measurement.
{"formula": "FeOF", "space_group": "I4_1/a", "property": "Bader charges", "method": {"name": "r²SCAN+U (U = 2.5 eV on Fe), with Bader's analysis of the density", "program": "our DFT code", "known_error": "In our tests on over 100 crystals, our DFT code's and VASP's mean charges of an element differed by 0.01 e in the median, and by about 0.3 e at most, in perchlorates, where our DFT code's match a calculation with all the electrons."}, "notes": ["A Bader charge is not an oxidation state: in a salt it's usually smaller, and in an alloy it also counts how the atoms share the space.", "Our own script averages the atoms' charges, and gives any maximum of the density on a bond between two like atoms of a non-metal or metalloid to those atoms.", "The remaining notes are on the crystal's structure and ground state.", "In our tests on oxides, the gap in r²SCAN with a U missed measured ones by 0.5 eV on average, and was about as often too wide as too narrow.", "r²SCAN+U can choose the wrong magnetic order, or give one to a crystal that really has none."], "caution": "The crystal's structure or ground state is in some doubt; see the notes after the results.", "structure": {"origin_choice": 2, "cell": {"a": 9.38, "c": 6.074}, "sites": [["Fe", "16f", 0.0116, 0.0143, 0.2333], ["O", "16f", 0.0958, 0.4017, 0.9955], ["F", "16f", 0.099, 0.4032, 0.504]], "relaxed_in": "r²SCAN+U (U = 2.5 eV on Fe)", "starting_structure": "a calculated one from the Materials Project"}, "values": {"mean_charges_e": {"Fe": 1.98, "O": -1.19, "F": -0.79}, "mean_basin_volumes_Å3": {"Fe": 7.8, "O": 13.1, "F": 12.6}}, "ground_state": {"method": "r²SCAN+U", "program": "our DFT code", "energy_above_hull_meV_per_atom": 10, "magnetic_order": "antiferromagnetic"}, "notes_on_the_results": {"notes": ["The remaining notes are on the crystal's structure and ground state.", "Another structure of this formula, one from the Materials Project in space group P4_2/m, lies 8 meV per atom below the crystal."]}, "run_times": {"this_property": ["Our DFT code, r²SCAN+U single point with Bader charges (24 atoms, 160 k-points, spin-polarised): 65 s on 16 vCPUs (Intel Xeon)."]}}